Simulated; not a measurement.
{"title": "H₃PO₄ breaking the last Si–O back bond of (*O)Si(OH)₃, on α-cristobalite SiO₂(101) with 4.9 single silanols per nm² (after 2 H₂O)", "sort": "cleavage of the last back bond", "process": "chemical etching, by neutral molecules or atoms in a vacuum, with no ions, light or solvent", "equation": "(*O)Si(OH)₃ + H₃PO₄(g) → *OH + Si(OH)₃(OPO(OH)₂)(g)", "notation": "A star marks an atom that is bound to the rest of the solid, a dot a dangling bond, and (g) one molecule or atom in the gas.", "surface": "α-cristobalite SiO₂(101) with 4.9 single silanols per nm². The surface had already been through (*O)₃Si(OH) + H₂O(g) → (*O)₂Si(OH)₂ + *OH. Then came (*O)₂Si(OH)₂ + H₂O(g) → (*O)Si(OH)₃ + *OH. Each earlier step gave the lowest such product that a search found, whatever its barrier.", "molecules": ["H₃PO₄, phosphoric acid"], "series": [{"series": "A molecule breaks one of a surface atom's bonds (the proton's relay: none; the surface: α-cristobalite SiO₂(101) with 4.9 single silanols per nm²; the site: 1; the bond: to *O (a back bond); the atom's end groups: (OH)₃; the atom's bonds to the solid: 1; the earlier steps: 2 × H₂O)", "what_changes": "the etchant", "here": "H₃PO₄"}, {"series": "A molecule breaks one of a surface atom's bonds (the etchant: H₃PO₄; the proton's relay: none; the atom's end groups: (OH)₃; the atom's bonds to the solid: 1; the earlier steps: 2 × H₂O; the kind of bond: one to the solid)", "what_changes": "the surface and its site", "here": "α-cristobalite SiO₂(101) with 4.9 single silanols per nm²; site 1; (*O)Si(OH)₃; bond to *O (a back bond)"}, {"series": "A molecule breaks one of a surface atom's bonds (the etchant: H₃PO₄; the proton's relay: none; the surface: α-cristobalite SiO₂(101) with 4.9 single silanols per nm²; the site: 1; the atom's end groups at first: (OH); the kind of bond: one to the solid; the earlier steps' gas: H₂O)", "what_changes": "the number of earlier steps on that atom", "here": "2, (*O)Si(OH)₃, bond to *O (a back bond)"}], "method": {"slab": "The slab was cut from the bulk crystal, with two sheets of tetrahedra. Its lowest layers are held at the bulk's places, and their cut bonds are capped with H. Its top was annealed with the learned potential PET-MAD-S 1.6, and r²SCAN+rVV10 then chose among several forms. For this record DFT relaxed all but the 40 held atoms of the slab's 118 (Si₃₂H₂₀O₆₆), in a periodic cell of 12.86 by 12.86 Å at 99° (1.63 nm²) that is 27.5 Å high. The cell's sides and the held atoms' places were set beforehand, with our DFT code, another plane-wave PAW code.", "dft": "Plane-wave PAW DFT in VASP 6.6.1, with a cutoff of 500 eV, the Γ point alone, Gaussian smearing of 0.01 eV and a dipole correction. Each gas is one molecule in a box, at the same cutoff. The PAW datasets are VASP's H_GW, O_GW_new, P_h and Si, whose projectors are applied in real space on slabs. Structures were converged on r²SCAN+rVV10's own forces, to 0.03 eV/Å unless a doubt says otherwise, by our optimiser, in which a learned potential only chooses the next point. Each energy is then a single point from a fresh start, with its total moment held at a whole number. Where a closed shell on a slab had orbitals that polarise easily, or a narrow gap, a start with opposed moments was tried too, and a triplet if that won, if the gap was narrow or, in r²SCAN+rVV10, if one atom had filled and empty levels close together. A molecule with a small gap was tried at other total moments. Other methods began from r²SCAN+rVV10's moments, and on a slab kept an open shell's total. The lowest state is given, and that search can miss a lower one. The values in HSE06-D3(BJ), rev-vdW-DF2 and RPBE are such single points on r²SCAN+rVV10's structures, and not those methods' own minima or saddles. RPBE has no dispersion term, so can put a state that dispersion binds, as it does a large adsorbed molecule, far too high. Short launches in RPBE start each run, seed its spins, and print the charges of r²SCAN+rVV10's orbitals, which they then hold still. Their energies and forces, of which VASP can warn, aren't used. HSE06's exact exchange is on VASP's coarser grid (PRECFOCK = Fast), which by an estimate puts about 1% of such cases off by 0.02 to 0.05 eV, or over 10% of a small value.", "search": "Paths were searched with the potential PET-MAD (PET-MAD-S 1.6, learned from r²SCAN without spin), with D3(BJ) added. From 1 choice of reacting atoms it relaxed 160 poses with the bonds half made, tried to climb from 18 of them to saddles, and drove the bonds from 16 other starts, and found 11 paths, repeats included. 6 of the lowest paths were then tried in DFT. The record gives one that runs downhill from the gas if there is one, and otherwise the lowest, preferring those without side reactions. Each saddle has a negative curvature in DFT, and was followed down on both sides. A lower path, or another reaction altogether, may exist. Any barrier between the gas and the path's start wasn't searched for in DFT. Beside those counts, a second search from 26 new starts, with another learned potential, offered DFT two further paths. The lowest product was also sought by a second search, from new starts.", "clusters": "A value “on a cluster” is the slab's in HSE06-D3(BJ), plus the named method's less HSE06-D3(BJ)'s on H9O8PSi2, which is cut from each structure around the reacting atoms, with H on its 3 cut bonds. A gas is its own cluster. Those runs are PySCF's, all-electron and scalar-relativistic (X2C), with density fitting and no counterpoise correction. The functionals are in x2c-TZVPPall with added diffuse functions, and the VV10 and rVV10 terms are evaluated on densities that were converged without them. CCSD(T) is on restricted Hartree–Fock orbitals in x2c-TZVPPall, with a frozen core, and without the empty natural orbitals that MP2 and HSE06 hardly fill. MP2 adds those orbitals and the step to x2c-QZVPPall with diffuse functions, without extrapolating. Whatever the cluster leaves out, such as most of a molecule's binding by dispersion, stays the hybrid's. As a test of the cut, the change from r²SCAN+rVV10 to HSE06-D3(BJ) in the reaction energy differs by 0.00 eV between cluster and slab, or 1% of that value. In six steps of deposition, ωB97M-V's values on a cluster lay a mean 0.07 eV (6%) from its values on the whole slab in our DFT code, mostly binding more, and 0.19 eV (25%) for one adsorption.", "zero_point_terms": "They are harmonic, from the vibrations of 17 atoms at and around the reacting bonds, with all the others held. DFT's are from central differences of 0.03 Å, which soften the turning of an X–H, so that a free H₂'s or HF's reads up to about 200i cm⁻¹. "}, "known_errors": ["Where 17 saddles from the same search were set against experiments, mostly for small molecules on silicon and metals, r²SCAN+rVV10's energy from the gas was off by 0.38 eV on average (70% of their mean size), and too low in 16. Against seven measured activation energies of eliminations from silanes, halodisilanes and germanes in the gas, r²SCAN+rVV10 with zero-point terms was off by 0.18 eV on average (8%), and missed our mark on the changes between like reactions (0.28 eV off, or about 100% of their mean size). On those molecules ωB97M-V (7%) and CCSD(T) (5%) met our marks. The highest step of one atom's removal didn't predict the measured activation energies of eight whole etches of Si and SiO₂, and missed our mark. Three of those, all by halogens or their atoms, had a stage for which no path to a stable product was found, and the other five were off by 0.8 eV on average (about 80%). These checks, and any counts of repeated searches, are from calculations in our DFT code, another code. The quickest 26 of 28 steps that were searched afresh in both codes had the same sort of outcome, though in one a search found only a part of the path. Their r²SCAN+rVV10 barriers and other energies differed by a mean 0.018 eV (under 2%), and by at most 0.05 eV but for two reaction energies (0.13 and 0.28 eV), whose searches probably found different products. The other 2 weren't compared.", "In a random 44 steps with a whole barrier, a harder search from another seed moved that by a mean 0.04 eV (3%), and lowered no highest saddle by over 0.05 eV, but in two it found only a barrier 0.3 or 0.5 eV (5 or 48%) higher. Of eight with a partial or stray path, it lowered one by 1.05 eV (75% of those barriers' mean). Of 11 with no barrier, it gave a saddle in one. ", "Energies are electronic ones, extrapolated to no smearing, with no zero-point, thermal or entropy terms and no spin–orbit coupling. They hold for this slab and coverage, and the slab's size wasn't varied for this case.", "A surface that earlier steps prepared may not be in its lowest form. "], "reacting_bonds": {"mechanism_searched": "The reacting Si atom gains OPO(OH)₂, and the O atom from which it parts gains H.", "site_and_mechanism": "directly", "bonds_to_form": ["Si81–O120", "O78–H124"], "bonds_to_break": ["O121–H124", "Si81–O78"]}, "outcome": "Two saddles were found on the path. After that the atoms had to be dragged into the product's bonding, and fell out of it when they were let go, so the path's end is no minimum. The step's largest rise is from the adsorbed complex to the products apart.", "values": [{"quantity": "barrier, for a part of the step", "definition": "The energy of saddle 1 less that of the adsorbed complex. It's the path's largest rise from a minimum to a later saddle. The path itself starts 0.27 eV above the latter, and no barrier between those two was calculated.", "eV": {"r²SCAN+rVV10": 1.87, "CCSD(T) on a cluster": 2.0, "HSE06-D3(BJ)": 1.97, "rev-vdW-DF2": 1.82, "RPBE": 2.14, "ωB97M-V on a cluster": 1.93}, "agreement": "The slab's 3 methods with dispersion span 0.15 eV, or 8% of r²SCAN+rVV10's value.", "zero_point_term_to_add_eV": {"r²SCAN+rVV10": -0.02}}, {"quantity": "saddle's energy from the gas, for a part of the step", "definition": "The energy of saddle 1 less that of the reactants apart. It's negative where the saddle lies below the gas's level.", "eV": {"r²SCAN+rVV10": 0.49, "CCSD(T) on a cluster": 0.66, "HSE06-D3(BJ)": 0.59, "rev-vdW-DF2": 0.54, "RPBE": 1.68, "ωB97M-V on a cluster": 0.57}, "agreement": "The slab's 3 methods with dispersion agree on the sign, and span 0.10 eV, or 20% of r²SCAN+rVV10's value. RPBE, without dispersion, has the same sign as r²SCAN+rVV10.", "zero_point_term_to_add_eV": {"r²SCAN+rVV10": 0.05}}, {"quantity": "largest rise", "definition": "Each method's own largest rise from one state to a later one, between the reactants and the products, among the states that it calculated. In r²SCAN+rVV10 it's from the adsorbed complex to the products apart. In r²SCAN+rVV10 its surface after the step lies 0.18 eV above the lowest product found, so a better way to the gas may need up to that much less.", "eV": {"r²SCAN+rVV10": 1.94, "CCSD(T) on a cluster": 2.0, "HSE06-D3(BJ)": 1.97, "rev-vdW-DF2": 1.82, "RPBE": 2.14, "ωB97M-V on a cluster": 1.93}, "agreement": "The slab's 3 methods with dispersion span 0.15 eV, or 8% of r²SCAN+rVV10's value.", "zero_point_term_to_add_eV": {"r²SCAN+rVV10": -0.09}}, {"quantity": "adsorption energy", "definition": "The energy of the adsorbed complex less that of the reactants apart. It's negative where the gas binds, before it reacts. Only places near the reacting sites were searched.", "eV": {"r²SCAN+rVV10": -1.38, "CCSD(T) on a cluster": -1.35, "HSE06-D3(BJ)": -1.38, "rev-vdW-DF2": -1.27, "RPBE": -0.46, "ωB97M-V on a cluster": -1.35}, "agreement": "The slab's 3 methods with dispersion agree on the sign, and span 0.11 eV, or 8% of r²SCAN+rVV10's value. RPBE, without dispersion, has the same sign as r²SCAN+rVV10.", "zero_point_term_to_add_eV": {"r²SCAN+rVV10": 0.06}}, {"quantity": "reaction energy", "definition": "The energy of the products apart less that of the reactants apart. It's negative where the step releases energy. The surface after was relaxed from this path's end, and may not be in its lowest form.", "eV": {"r²SCAN+rVV10": 0.56, "CCSD(T) on a cluster": 0.6, "HSE06-D3(BJ)": 0.59, "rev-vdW-DF2": 0.51, "RPBE": -0.11, "ωB97M-V on a cluster": 0.57}, "agreement": "The slab's 3 methods with dispersion agree on the sign, and span 0.08 eV, or 14% of r²SCAN+rVV10's value. RPBE, without dispersion, has the opposite sign to r²SCAN+rVV10.", "zero_point_term_to_add_eV": {"r²SCAN+rVV10": -0.02}}, {"quantity": "reaction energy to the lowest product found", "definition": "The same equation's energy, to the lowest product of a separate search over sites and conformers, which a learned potential proposed and DFT relaxed. No path to that product was calculated. This case's series take this value. Its route or site: directly. In it O78 is bonded to H124 and Si54; H124 is bonded to O78.", "eV": {"r²SCAN+rVV10": 0.38, "HSE06-D3(BJ)": 0.43, "rev-vdW-DF2": 0.34, "RPBE": -0.22}, "agreement": "The slab's 3 methods with dispersion agree on the sign, and span 0.09 eV, or 24% of r²SCAN+rVV10's value. RPBE, without dispersion, has the opposite sign to r²SCAN+rVV10."}], "notes": ["Where two minima follow each other on the path, the saddle between them wasn't located. They can differ in conformation or in bonding.", "No rate is given, since the barrier or the vibrations that were calculated don't support one."], "states": {"about": "All of these are r²SCAN+rVV10's, unless a key names another method. An atom's number is its place in the cell, and a bonded neighbour is any atom within about 1.3 times the sum of the covalent radii, which at a saddle can be a mere contact. Energies count from the surface before the step, with any arriving gas far away. An imaginary wavenumber is from DFT's curvature along a direction that the optimiser's model gave, so its size is roughly a lower limit. Stiff vibrations are the harmonic ones above 1300 cm⁻¹, of the atoms around the reacting bonds alone. A slab's gap and edges are those of the whole thin slab at its k-points, surface states and underside included, so they aren't the material's own. Where a molecule has no bound empty level, its LUMO is a state of its box. The dipole is the whole cell's, and is positive where its positive end is on top. Bader's charges are from VASP's smooth valence density, in basins that critic2 found, and in tests lay up to 0.23 e from those of our DFT code (about 6% of Si's, and 10% of H's). ", "in_order": [{"state": "the surface before the step", "is": "a minimum", "lengths_Å": {"Si81–O78": 1.63}, "stiff_vibrations_per_cm": [3414, 3595, 3799], "bonded_neighbours_Å": {"O78": "Si54 1.62, Si81 1.63", "Si81": "O113 1.61, O78 1.63, O105 1.64, O116 1.64"}, "bader_charges_e": {"O78": -1.64, "Si81": 3.22}, "gap_eV": {"r²SCAN+rVV10": 6.64, "HSE06-D3(BJ)": 7.71}, "band_edges_from_the_vacuum_eV": {"r²SCAN+rVV10": {"highest_filled": -8.26, "lowest_empty": -1.62}, "HSE06-D3(BJ)": {"highest_filled": -9.18, "lowest_empty": -1.48}}, "dipole_e_Å": -0.12, "angles_deg": {"Si81–O78–Si54": 143}}, {"state": "the arriving gas", "is": "a molecule of PH₃O₄", "lengths_Å": {"O121–H124": 0.96}, "stiff_vibrations_per_cm": [1322, 3795, 3797, 3801], "bonded_neighbours_Å": {"O120": "P119 1.46", "O121": "H124 0.96, P119 1.58", "H124": "O121 0.96"}, "bader_charges_e": {"O120": -1.48, "O121": -1.4, "H124": 0.66}, "homo_lumo_gap_eV": {"r²SCAN+rVV10": 6.86, "HSE06-D3(BJ)": 7.53}}, {"state": "the adsorbed complex", "is": "a minimum off the path, the lowest that was found with the gas whole, which may lie at another site", "energy_eV": -1.38, "lengths_Å": {"O121–H124": 0.98, "O120–H103": 1.72, "H125–O97": 1.74}, "stiff_vibrations_per_cm": [3249, 3338, 3393, 3475, 3487, 3783], "bonded_neighbours_Å": {"O97": "H101 0.97, Si73 1.65", "H103": "O99 0.99", "O120": "P119 1.48", "O121": "H124 0.98, P119 1.57", "H124": "O121 0.98", "H125": "O122 0.99"}, "bader_charges_e": {"O97": -1.5, "H103": 0.68, "O120": -1.48, "O121": -1.45, "H124": 0.7, "H125": 0.7, "sum over the atoms from the gas": -0.01}, "gap_eV": {"r²SCAN+rVV10": 6.59, "HSE06-D3(BJ)": 7.71}, "dipole_e_Å": -0.03}, {"state": "the path's start", "is": "a minimum", "energy_eV": -1.11, "lengths_Å": {"Si81–O120": 3.59, "O78–H124": 4.18, "O121–H124": 0.98, "Si81–O78": 1.64}}, {"state": "saddle 1", "is": "a saddle", "energy_eV": 0.49, "lengths_Å": {"Si81–O120": 3.44, "O78–H124": 1.01, "O121–H124": 1.63, "Si81–O78": 1.82}, "angles_deg": {"O78–Si81–O120": 112, "O121–H124–O78": 127, "Si81–O78–H124": 98}, "stiff_vibrations_per_cm": [2835, 3056, 3362, 3546, 3648, 3761], "bonded_neighbours_Å": {"O78": "H124 1.01, Si54 1.72, Si81 1.82", "Si81": "O116 1.61, O113 1.62, O105 1.63, O78 1.82", "O120": "P119 1.48", "O121": "P119 1.51", "H124": "O78 1.01"}, "bader_charges_e": {"O78": -1.58, "Si81": 3.19, "O120": -1.47, "O121": -1.52, "H124": 0.73}, "gap_eV": {"r²SCAN+rVV10": 5.7, "HSE06-D3(BJ)": 6.77}, "dipole_e_Å": -0.5}, {"state": "intermediate 1", "is": "a minimum", "energy_eV": 0.16, "lengths_Å": {"Si81–O120": 3.39, "O78–H124": 0.97, "O121–H124": 2.17, "Si81–O78": 2.01}, "other_bonds_since_the_reactants": "Si81–O121 formed"}, {"state": "intermediate 2", "is": "a minimum", "energy_eV": 0.26, "lengths_Å": {"Si81–O120": 3.22, "O78–H124": 0.98, "O121–H124": 2.13, "Si81–O78": 1.96}, "other_bonds_since_the_reactants": "Si81–O121 formed"}, {"state": "saddle 2", "is": "a saddle", "energy_eV": 0.28, "lengths_Å": {"Si81–O120": 3.2, "O78–H124": 0.97, "O121–H124": 2.17, "Si81–O78": 2.13}, "angles_deg": {"O78–Si81–O120": 128, "O121–H124–O78": 91, "Si81–O78–H124": 108}, "stiff_vibrations_per_cm": [3453, 3504, 3521, 3551, 3644, 3755], "bonded_neighbours_Å": {"O78": "H124 0.97, Si54 1.67, Si81 2.13", "Si81": "O113 1.64, O116 1.65, O105 1.66, O121 1.77, O78 2.13", "O120": "P119 1.47", "O121": "P119 1.56, Si81 1.77", "H124": "O78 0.97"}, "bader_charges_e": {"O78": -1.52, "Si81": 3.2, "O120": -1.47, "O121": -1.57, "H124": 0.71}, "gap_eV": {"r²SCAN+rVV10": 5.82, "HSE06-D3(BJ)": 6.96}, "dipole_e_Å": -0.52}, {"state": "intermediate 3", "is": "a minimum", "energy_eV": -0.9, "lengths_Å": {"Si81–O120": 3.18, "O78–H124": 0.97, "O121–H124": 2.91, "Si81–O78": 3.14}, "other_bonds_since_the_reactants": "Si81–O121 formed"}, {"state": "the path's end", "is": "no minimum, but the point to which the atoms were dragged", "energy_eV": -0.26, "lengths_Å": {"Si81–O120": 2.16, "O78–H124": 0.97, "O121–H124": 2.8, "Si81–O78": 3.29}, "other_bonds_since_the_reactants": "Si81–O121 formed"}, {"state": "the surface after the step", "is": "a minimum", "lengths_Å": {"O78–H124": 0.97}, "stiff_vibrations_per_cm": [3678], "bonded_neighbours_Å": {"O78": "H124 0.97, Si54 1.62", "H124": "O78 0.97"}, "bader_charges_e": {"O78": -1.53, "H124": 0.72}, "gap_eV": {"r²SCAN+rVV10": 6.43, "HSE06-D3(BJ)": 7.39}, "band_edges_from_the_vacuum_eV": {"r²SCAN+rVV10": {"highest_filled": -7.75, "lowest_empty": -1.31}, "HSE06-D3(BJ)": {"highest_filled": -8.68, "lowest_empty": -1.29}}, "dipole_e_Å": 0.26}, {"state": "the leaving gas", "is": "a molecule of SiPH₅O₇", "lengths_Å": {"Si81–O120": 1.66}, "stiff_vibrations_per_cm": [3622, 3687, 3802, 3853, 3856], "bonded_neighbours_Å": {"Si81": "O116 1.61, O113 1.62, O105 1.64, O120 1.66", "O120": "P119 1.58, Si81 1.66", "O121": "P119 1.47"}, "bader_charges_e": {"Si81": 3.22, "O120": -1.58, "O121": -1.48}, "homo_lumo_gap_eV": {"r²SCAN+rVV10": 6.73, "HSE06-D3(BJ)": 7.44}}]}, "structures": {"about": "Positions in Å of the reacting groups and the atoms that hold them, with the vacuum along +z. The minima and saddles are r²SCAN+rVV10's. The slab is periodic in its plane, so two bonded atoms may be printed a cell apart.", "the path's start": "Si54 4.61 0.44 11.38; O78 5.75 0.53 12.52; Si81 5.86 0.07 14.09; O105 4.43 0.29 14.87; H109 3.82 -0.46 14.68; O113 6.16 -1.52 14.18; H115 6.59 -1.90 13.39; O116 6.98 1.02 14.75; H118 6.74 1.55 15.57; P119 5.61 3.83 16.43; O120 6.14 2.49 16.72; O121 6.21 4.48 15.11; O122 5.99 4.90 17.52; O123 4.06 3.95 16.30; H124 5.64 4.29 14.33; H125 6.31 4.48 18.32; H126 3.64 3.38 15.61", "saddle 1": "Si54 4.56 0.44 11.39; O78 5.77 0.57 12.60; Si81 5.82 -0.22 14.24; O105 4.42 0.12 15.00; H109 3.80 -0.64 14.88; O113 5.61 -1.74 13.74; H115 6.24 -2.03 13.05; O116 7.25 -0.13 14.99; H118 7.32 0.59 15.70; P119 6.24 2.69 15.76; O120 7.14 1.89 16.63; O121 6.02 2.13 14.37; O122 6.82 4.19 15.52; O123 4.86 2.95 16.48; H124 6.04 1.50 12.87; H125 6.86 4.67 16.36; H126 4.13 3.10 15.85", "saddle 2": "Si54 4.56 0.46 11.35; O78 5.78 0.69 12.46; Si81 5.92 0.00 14.47; O105 4.41 0.15 15.14; H109 3.88 -0.65 14.98; O113 5.64 -1.44 13.72; H115 6.28 -1.76 13.06; O116 7.29 -0.40 15.28; H118 7.43 0.19 16.05; P119 6.30 2.49 15.94; O120 6.74 1.66 17.07; O121 6.20 1.74 14.57; O122 7.39 3.66 15.70; O123 4.98 3.32 16.10; H124 6.26 1.54 12.41; H125 8.06 3.57 16.39; H126 4.24 3.03 15.54", "the surface after the step": "Si54 4.54 0.46 11.27; O78 5.52 0.64 12.55; H124 6.48 0.79 12.51"}, "run_times": ["search for the lowest product with the learned potential PET-MAD and D3(BJ), 3 runs (115 to 126 atoms): 304 to 1,193 s each on 16 vCPUs (AMD EPYC, Intel Xeon).", "relaxations with the learned potential PET-MAD and D3(BJ) (118 atoms): 1,099 s on 8 vCPUs (AMD EPYC).", "search for the step's paths with the learned potential PET-MAD and D3(BJ) (126 atoms): 8,726 s on 16 vCPUs (AMD EPYC).", "starts for a second search with the learned potential PET-MAD and D3(BJ) (126 atoms): 711 s on 8 vCPUs (AMD EPYC).", "searches for saddles and their ends with a learned potential, and not DFT (126 atoms): 254 s on one shared H100.", "single points on a second search's paths with the learned potential PET-MAD and D3(BJ) (126 atoms): 678 s on 4 vCPUs (AMD EPYC).", "first guesses at the step's saddles with the learned potential PET-MAD and D3(BJ) (126 atoms): 495 s on 16 vCPUs (AMD EPYC).", "relaxations with a learned potential, and not DFT (112 atoms): 44 s on one shared H100.", "checks of the proposed structures with the learned potential PET-MAD and D3(BJ) (126 atoms): 138 s on 8 vCPUs (AMD EPYC).", "single points of a molecule or a capped cluster in HSE06-D3(BJ), ωB97M-V, r²SCAN+rVV10, in a triple-zeta basis, in PySCF, 4 runs (6 to 14 atoms): 22 to 88 s each on 8 vCPUs (AMD EPYC).", "CCSD(T) of a molecule or a capped cluster in a triple-zeta basis, with MP2 in a quadruple-zeta one, in PySCF, 3 runs (6 to 12 atoms): 14 to 95 s each on 8 vCPUs (AMD EPYC, Intel Xeon).", "single points of a molecule or a capped cluster in HSE06-D3(BJ), ωB97M-V, r²SCAN+rVV10, in a triple-zeta basis, in PySCF, 3 runs (20 atoms): 114 to 177 s each on 16 vCPUs (AMD EPYC).", "CCSD(T) of a molecule or a capped cluster in a triple-zeta basis, with MP2 in a quadruple-zeta one, in PySCF, 4 runs (14 to 20 atoms): 417 to 2,123 s each on 16 vCPUs (AMD EPYC)."]}